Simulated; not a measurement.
{"formula": "Rb2CoPt2Se4", "space_group": "C2/m", "property": "a calculation that gave no result", "of": {"calculation": "magnetocrystalline anisotropy", "settings": {"functional": "r2SCAN", "self-consistent": false}}, "method": {"name": "magnetocrystalline anisotropy, for the crystal as relaxed in r²SCAN+rVV10", "program": "dft"}, "notes": ["The remaining notes are on the crystal's structure and ground state.", "r²SCAN's large moments can open a gap in a chalcogenide or pnictide of Fe, Co or Ni that is really a metal, as FeSe is, though a real gap may also be over twice as wide.", "r²SCAN+rVV10 can choose the wrong magnetic order, or give one to a crystal that really has none."], "structure": {"cell": {"a": 6.663, "b": 13.599, "c": 5.996, "beta": 119.73}, "sites": [["Rb", "4g", 0, 0.3506, 0], ["Co", "2a", 0, 0, 0], ["Pt", "2c", 0, 0, 0.5], ["Pt", "2d", 0, 0.5, 0.5], ["Se", "8j", 0.1752, 0.1173, 0.3318]], "relaxed_in": "r²SCAN+rVV10", "starting_structure": "a calculated one, made by putting other elements into a structure from the Materials Project or the Crystallography Open Database and relaxing it with the learned potential PET-OMat"}, "ground_state": {"method": "r²SCAN+rVV10", "program": "dft", "energy_above_hull_meV_per_atom": 48, "magnetic_order": "antiferromagnetic"}, "notes_on_the_results": {"notes": ["The anisotropy is not settled, since second variation comes out unstable, and self-consistent runs alone aren't made for an order of so low a symmetry. The finest k-mesh has 36 points, with a smearing of 0.05 eV. An unstable response may be the method's fault, or the calculated collinear order may be no minimum.", "The remaining notes are on the crystal's structure and ground state.", "The crystal's relaxation began in space group Fmmm with 9 atoms in the primitive cell, and didn't keep that symmetry."]}, "run_times": {"this_calculation": ["r²SCAN single point with force-theorem magnetic anisotropy, stopped by an error, 3 runs (18 atoms, 36 k-points, spin-polarised): 3.0 to 7.4 min each on 16 vCPUs (Intel Xeon), summing to 14 min.", "r²SCAN single point (18 atoms, 36 k-points, spin-polarised): 29 s on 16 vCPUs (AMD EPYC).", "pymatgen, Ewald sums of magnetic dipoles: 1 s on 4 vCPUs (Intel Xeon).", "Together these used 3.7 vCPU-hours."]}}